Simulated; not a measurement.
{"material": "amorphous SiO₂/largely crystalline HfO₂ with an oxide layer of 75% Rb and 25% Y", "family": "dipole layers between amorphous silica and largely crystalline hafnia", "design": {"dopant": "Rb", "codopant": "Y", "share": 25}, "added_cations_1e14_per_cm2": {"Rb": 5.44, "Y": 1.81}, "method": "Learned potentials made this structure. NEP89 quenched the two films, and PET-MAD relaxed them, and then, with every mass set to 25 u, melted the middle of the stack at 5000 K, held it at 3200 K for 4.5 ps, cooled it to 1400 K in 9 ps and then to 100 K, and relaxed it. r²SCAN at 500 eV (PAW, Γ point, dipole correction) then relaxed it for up to 12 steps, towards 0.12 eV/Å. Atoms tagged 0 stayed where the potentials put them, and those tagged 2 moved as one body. The undoped stacks' and crystalline oxides' values were calculated beforehand in the DFT code, with the same PAW files. A threshold shift is the vacuum step of a blank, which is the same stack with a layer of HfO₂, less this stack's.", "check_against_measurements": "This method missed its check: for six elements, differences between mean shifts were 0.32 V off, where 0.25 was allowed and predicting no change gives 0.44. That supports a large change's direction, and not its size. The other quantities are unchecked. No measured shift was compared for Rb. Measured with Y alone, in other stacks: −0.14 V for 0.1 nm of its oxide, and −0.22 V for 0.7 nm (Zheng et al., IEEE Transactions on Electron Devices, 2022).", "limits": "There is no silicon channel, gate metal or fixed charge, and the layer was put at the interface by hand. The potentials have no explicit long-range electrostatics. PET-MAD's energies favour large dipoles more than r²SCAN's do, so it probably exaggerates differences between layers. The slab's free faces can set its gap. The melt's height is fixed by an assumed volume for each oxide, which the added thickness mostly repeats.", "note": "This is one small glass. Its step scatters from glass to glass by 0.6 to 1.2 V, depending on the layer, so only the mean of many is a prediction. A state's shares are as the DFT code divides it among the atoms, and another division would give other shares.", "zero_of_the_shifts": "The blank only adds HfO₂ to HfO₂, which should shift nothing, yet its vacuum step lies 0.26 ± 0.05 V from that of the stack with no layer, for an unknown cause. So the zero of these shifts is unsure by about that much, and those from the blank were mostly more negative than the measured ones.", "threshold_shift_of_all_cells_V": {"mean": -1.668, "standard_error": 0.107, "cells": 122, "mean_from_the_stack_with_no_layer": -1.406}, "r2SCAN": {"vacuum_step_hafnia_less_silica_eV": 0.446, "slab_gap_eV": 2.367, "highest_filled_state_shares": {"O": 0.93, "Si": 0.02, "Hf": 0.01, "Rb": 0.03, "Y": 0.01}, "lowest_empty_state_shares": {"O": 0.49, "Si": 0.41, "Hf": 0.0, "Rb": 0.06, "Y": 0.03}, "threshold_shift_V": -1.591, "largest_force_left_eV_per_angstrom": 0.118, "dopants": {"Rb": {"effective_coordination_number": 6.24, "oxygen_bond_angstrom": 2.889, "share_of_its_oxygens_on_Si": 0.74, "share_of_its_oxygens_on_Hf": 0.35}, "Y": {"effective_coordination_number": 4.34, "oxygen_bond_angstrom": 2.165, "share_of_its_oxygens_on_Si": 0.5, "share_of_its_oxygens_on_Hf": 0.5}}, "Si_O_Si_bridges": 42, "oxygens_on_one_Si": 11, "O_O_bonds": 0}, "structure_from_the_learned_potentials": {"cell_angstrom": [10.5, 10.5, 29.0], "elements": "O O O O O O O O O Si O O Si Si O Si Si Si O O O O O O O Si O O O O O Si O O O O O O O O O O Si Si Si O Si O O O Si O O O Si Si O O Si Si Si O Si O Si Si O O Si O Si Si O Hf O O Hf Hf Hf O O Hf Hf O O O O Hf O O O O Hf Hf Hf Hf Hf O O O O Hf Hf O O O Hf O Hf O O O Hf Hf O O Hf O O Hf O Hf O O O Hf Hf O O O O O O Hf O O O O O O O O O O O Rb O Rb Y Rb Rb O O Y O Rb O Rb", "tags": "01101110110101000101001000100111001000011100110111111101000100000100111121112212122111121122111111222112222212221121222222121221111122122212111111111111111111", "positions_angstrom": [[2.528, 2.356, 7.608], [2.81, 8.51, 10.88], [9.717, 0.009, 10.584], [9.384, 2.866, 5.335], [1.602, 0.982, 12.175], [0.989, 3.499, 12.2], [8.71, 10.158, 14.045], [5.701, 1.542, 7.993], [3.592, 2.733, 9.803], [2.566, 8.73, 9.268], [9.777, 0.232, 5.604], [1.388, 5.953, 10.682], [1.121, 2.605, 8.382], [8.42, 1.137, 13.465], [4.651, 5.591, 5.065], [5.046, 5.304, 8.219], [5.757, 1.38, 6.38], [10.317, 9.639, 9.464], [10.267, 6.33, 7.42], [4.195, 1.69, 12.747], [6.161, 8.542, 7.722], [0.676, 4.146, 8.225], [4.634, 7.725, 12.669], [8.3, 8.687, 6.053], [2.06, 7.514, 8.206], [2.782, 2.344, 5.989], [3.151, 9.802, 13.28], [6.246, 7.569, 5.28], [6.214, 5.723, 7.188], [10.176, 8.015, 9.98], [1.399, 9.832, 9.091], [0.094, 6.518, 10.102], [2.756, 3.814, 5.301], [6.211, 10.37, 5.906], [5.875, 1.874, 10.564], [10.495, 1.789, 7.54], [9.468, 9.701, 8.059], [2.093, 6.323, 5.896], [4.251, 1.66, 5.767], [4.042, 9.185, 8.803], [0.788, 2.272, 9.964], [5.922, 7.793, 10.428], [6.706, 8.83, 6.226], [8.045, 3.649, 5.921], [3.866, 9.002, 12.061], [4.987, 10.078, 11.499], [3.29, 5.213, 5.884], [10.114, 9.0, 16.028], [9.482, 1.806, 12.354], [4.531, 6.669, 8.835], [2.785, 0.899, 13.291], [5.668, 4.017, 8.982], [6.886, 1.06, 12.765], [7.464, 9.194, 16.337], [1.117, 7.121, 6.934], [5.487, 1.062, 11.924], [1.428, 1.684, 5.34], [7.371, 4.934, 5.093], [9.78, 4.975, 8.187], [0.493, 2.059, 11.677], [6.162, 5.963, 5.582], [6.855, 2.518, 5.945], [9.676, 9.382, 6.488], [8.59, 4.231, 7.361], [10.389, 1.69, 5.908], [5.261, 8.104, 8.984], [3.717, 4.89, 7.414], [0.492, 8.458, 6.243], [5.465, 6.636, 11.688], [9.411, 5.479, 9.694], [5.075, 2.502, 9.277], [8.713, 8.92, 15.241], [3.568, 9.208, 23.935], [3.442, 4.362, 18.339], [8.313, 0.787, 17.966], [3.679, 8.086, 20.14], [1.819, 2.808, 23.505], [1.82, 8.057, 23.502], [7.077, 9.513, 18.283], [7.071, 6.768, 23.871], [3.577, 0.291, 20.29], [3.568, 5.393, 22.404], [5.32, 8.056, 23.503], [2.438, 1.48, 14.728], [7.333, 3.675, 16.64], [8.32, 2.146, 14.7], [7.084, 5.627, 20.307], [0.073, 0.143, 22.404], [0.069, 6.196, 20.18], [2.34, 0.587, 18.004], [0.067, 3.958, 23.928], [5.318, 9.523, 22.115], [2.001, 1.673, 19.677], [5.377, 1.538, 19.846], [5.306, 6.864, 19.703], [9.079, 2.551, 16.552], [7.305, 4.47, 18.424], [7.106, 0.326, 20.274], [0.07, 6.769, 23.871], [3.571, 1.518, 23.877], [1.82, 4.272, 22.113], [3.624, 9.46, 18.672], [1.696, 2.426, 16.403], [8.822, 9.527, 22.111], [1.822, 1.546, 21.923], [8.823, 6.798, 21.917], [8.819, 2.806, 23.498], [0.07, 9.21, 23.929], [8.663, 1.69, 19.713], [7.067, 3.957, 23.924], [5.316, 1.544, 21.917], [7.071, 1.517, 23.868], [8.694, 7.045, 19.771], [1.95, 6.881, 19.739], [5.319, 6.795, 21.919], [0.091, 0.826, 20.01], [5.318, 2.807, 23.498], [8.819, 4.275, 22.11], [8.825, 1.547, 21.915], [0.069, 5.392, 22.403], [1.822, 6.794, 21.919], [7.07, 0.14, 22.402], [3.467, 3.459, 16.593], [3.57, 3.96, 23.93], [9.042, 8.796, 18.875], [7.068, 5.392, 22.402], [3.57, 0.142, 22.408], [8.389, 6.089, 18.083], [0.167, 3.61, 15.906], [3.826, 2.804, 19.676], [3.54, 5.549, 20.282], [0.1, 1.224, 16.702], [1.822, 9.521, 22.111], [8.821, 8.059, 23.499], [5.346, 5.282, 18.293], [3.569, 6.767, 23.874], [0.07, 1.518, 23.874], [5.317, 4.273, 22.108], [1.759, 8.541, 18.554], [7.07, 9.208, 23.928], [9.11, 3.272, 18.58], [6.877, 8.127, 19.846], [2.261, 5.9, 18.059], [5.335, 0.302, 18.257], [6.785, 6.12, 12.335], [8.314, 1.896, 9.408], [1.61, 3.149, 18.449], [0.109, 6.315, 16.376], [2.736, 4.222, 11.118], [5.998, 6.748, 15.441], [8.832, 4.842, 13.498], [6.844, 2.859, 19.687], [5.138, 8.242, 18.029], [0.13, 9.91, 17.842], [8.515, 7.526, 14.511], [8.093, 8.535, 11.964], [4.364, 5.516, 11.312], [5.48, 1.751, 15.632]]}, "structure_after_r2SCAN": {"cell_angstrom": [10.5, 10.5, 29.0], "elements": "O O O O O O O O O Si O O Si Si O Si Si Si O O O O O O O Si O O O O O Si O O O O O O O O O O Si Si Si O Si O O O Si O O O Si Si O O Si Si Si O Si O Si Si O O Si O Si Si O Hf O O Hf Hf Hf O O Hf Hf O O O O Hf O O O O Hf Hf Hf Hf Hf O O O O Hf Hf O O O Hf O Hf O O O Hf Hf O O Hf O O Hf O Hf O O O Hf Hf O O O O O O Hf O O O O O O O O O O O Rb O Rb Y Rb Rb O O Y O Rb O Rb", "tags": "01101110110101000101001000100111001000011100110111111101000100000100111121112212122111121122111111222112222212221121222222121221111122122212111111111111111111", "positions_angstrom": [[2.528, 2.356, 7.608], [2.873, 8.623, 10.891], [9.656, 0.025, 10.561], [9.384, 2.866, 5.335], [1.678, 1.173, 12.207], [1.152, 3.7, 12.132], [9.045, 10.524, 13.823], [5.701, 1.542, 7.993], [3.633, 2.804, 9.788], [2.558, 8.746, 9.276], [9.777, 0.232, 5.604], [1.442, 6.053, 10.631], [1.121, 2.605, 8.382], [8.579, 1.459, 13.316], [4.651, 5.591, 5.065], [5.046, 5.304, 8.219], [5.757, 1.38, 6.38], [10.285, 9.642, 9.479], [10.267, 6.33, 7.42], [4.319, 1.841, 12.647], [6.161, 8.542, 7.722], [0.676, 4.146, 8.225], [4.683, 7.863, 12.676], [8.3, 8.687, 6.053], [2.06, 7.514, 8.206], [2.782, 2.344, 5.989], [3.237, 9.993, 13.262], [6.246, 7.569, 5.28], [6.214, 5.723, 7.188], [10.133, 8.021, 9.98], [1.371, 9.822, 9.103], [0.088, 6.542, 10.13], [2.756, 3.814, 5.301], [6.211, 10.37, 5.906], [5.954, 1.925, 10.499], [10.495, 1.789, 7.54], [9.468, 9.701, 8.059], [2.093, 6.323, 5.896], [4.251, 1.66, 5.767], [4.021, 9.186, 8.752], [0.834, 2.29, 9.951], [5.936, 7.875, 10.406], [6.706, 8.83, 6.226], [8.045, 3.649, 5.921], [3.932, 9.145, 12.065], [5.106, 10.171, 11.506], [3.29, 5.213, 5.884], [10.519, 9.537, 15.792], [9.566, 2.092, 12.132], [4.538, 6.668, 8.845], [2.916, 1.107, 13.265], [5.707, 4.032, 8.958], [7.014, 1.248, 12.697], [7.862, 9.75, 16.116], [1.117, 7.121, 6.934], [5.605, 1.171, 11.888], [1.428, 1.684, 5.34], [7.371, 4.934, 5.093], [9.78, 4.975, 8.187], [0.627, 2.272, 11.643], [6.162, 5.963, 5.582], [6.855, 2.518, 5.945], [9.676, 9.382, 6.488], [8.59, 4.231, 7.361], [10.389, 1.69, 5.908], [5.246, 8.12, 8.974], [3.717, 4.89, 7.414], [0.492, 8.458, 6.243], [5.559, 6.786, 11.728], [9.436, 5.471, 9.7], [5.103, 2.525, 9.255], [9.097, 9.368, 15.069], [3.979, 9.99, 23.603], [3.832, 5.102, 17.971], [8.651, 1.514, 17.641], [4.093, 8.84, 19.829], [2.23, 3.589, 23.173], [2.23, 8.838, 23.17], [7.447, 10.225, 18.013], [7.482, 7.549, 23.539], [3.984, 1.054, 19.962], [3.979, 6.174, 22.072], [5.73, 8.837, 23.171], [2.709, 1.821, 14.655], [7.735, 4.424, 16.277], [8.503, 2.526, 14.494], [7.492, 6.368, 19.956], [0.483, 0.924, 22.072], [0.483, 6.938, 19.857], [2.729, 1.34, 17.695], [0.478, 4.74, 23.596], [5.729, 10.304, 21.783], [2.401, 2.422, 19.367], [5.775, 2.298, 19.52], [5.7, 7.588, 19.378], [9.379, 3.137, 16.267], [7.731, 5.204, 18.085], [7.498, 1.076, 19.946], [0.481, 7.55, 23.539], [3.981, 2.3, 23.545], [2.23, 5.053, 21.781], [4.028, 10.201, 18.366], [2.016, 3.079, 16.159], [9.232, 10.308, 21.779], [2.232, 2.327, 21.591], [9.233, 7.579, 21.585], [9.23, 3.587, 23.166], [0.481, 9.991, 23.597], [9.056, 2.411, 19.397], [7.477, 4.738, 23.592], [5.727, 2.325, 21.585], [7.481, 2.298, 23.536], [9.104, 7.775, 19.45], [2.364, 7.625, 19.417], [5.73, 7.576, 21.588], [0.489, 1.573, 19.675], [5.728, 3.588, 23.166], [9.229, 5.056, 21.778], [9.236, 2.328, 21.583], [0.479, 6.173, 22.071], [2.232, 7.575, 21.588], [7.48, 0.922, 22.07], [3.753, 4.212, 16.207], [3.98, 4.741, 23.599], [9.427, 9.551, 18.61], [7.479, 6.173, 22.071], [3.98, 0.923, 22.076], [8.838, 6.809, 17.758], [0.464, 4.179, 15.528], [4.234, 3.549, 19.288], [3.95, 6.297, 19.937], [0.438, 1.872, 16.459], [2.233, 10.302, 21.779], [9.231, 8.84, 23.167], [5.748, 5.987, 17.945], [3.98, 7.548, 23.543], [0.48, 2.299, 23.543], [5.728, 5.055, 21.776], [2.179, 9.281, 18.25], [7.48, 9.989, 23.596], [9.499, 3.966, 18.229], [7.274, 8.857, 19.549], [2.678, 6.656, 17.728], [5.729, 1.044, 17.934], [6.9, 6.361, 12.392], [8.381, 2.001, 9.469], [1.975, 3.891, 18.136], [0.602, 6.878, 16.015], [2.883, 4.381, 11.089], [6.309, 7.305, 15.313], [9.061, 5.27, 13.499], [7.245, 3.603, 19.342], [5.535, 8.966, 17.725], [0.532, 10.564, 17.56], [8.877, 7.949, 14.39], [8.044, 8.822, 11.968], [4.524, 5.615, 11.353], [5.749, 2.531, 15.351]]}, "run_times": ["melt and quench of 2 cells with the learned potential PET-MAD, 64 runs (158 atoms): 3,027 to 5,849 s each on 4 vCPUs (AMD EPYC).", "r²SCAN relaxation, 123 runs (158 atoms): 144 to 1,060 s each on 16 vCPUs (AMD EPYC, Intel Xeon).", "HSE06 single point, 4 runs (158 atoms): 428 to 952 s each on 16 vCPUs (AMD EPYC, Intel Xeon)."]}